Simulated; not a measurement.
{"formula": "SrMn4O8", "space_group": "C2/m", "property": "magnetocrystalline anisotropy and orbital moments", "method": {"name": "r²SCAN with spin–orbit coupling, in the projected form, by second variation, without the spins' canting", "program": "dft", "known_error": "Our tests hardly cover such a crystal, and so don't give its error. r²SCAN has no unique form for spins that can tilt. On 60 random magnets with small cells, in the DFT code but with older PAW data and coarser k-meshes, the spin–orbit part in its multicollinear form, which we trust less, differed from the projected form's by a median of 21%, and had the other sign for 6."}, "notes": ["These values belong to the calculated collinear order, which may well not be the real one, and another order would have others.", "The anisotropy field is 2K/M, the magnetic hardness is √(K/μ₀M²), and the bound on the energy product is for a coercivity as large as that field.", "None of the insulators with first-row d³ or high-spin d⁵ ions that we set against measurement had a measured anisotropy over 0.3 meV per magnetic atom. Where the calculated one was larger, PBE and r²SCAN have differed by as much as a factor of two or three.", "The anisotropy is for 0 K, and includes the dipolar energy. We haven't tested the orbital moments against measurements.", "An element's sites are numbered as they come in the structure.", "The remaining notes are on the crystal's structure and ground state.", "In our tests on oxides, the gap in r²SCAN with a U missed measured ones by 0.5 eV on average, and was about as often too wide as too narrow.", "r²SCAN+U can choose the wrong magnetic order, or give one to a crystal that really has none."], "caution": "Some of these results are doubtful; see the notes after them.", "structure": {"cell": {"a": 10.613, "b": 5.684, "c": 7.637, "beta": 128.12}, "sites": [["Sr", "2a", 0, 0, 0], ["Mn", "4h", 0, 0.2515, 0.5], ["Mn", "4i", 0.2589, 0, 0.5158], ["O", "4i", 0.0269, 0, 0.3559], ["O", "4i", 0.4806, 0, 0.6529], ["O", "8j", 0.2309, 0.2414, 0.3192]], "relaxed_in": "r²SCAN+U (U = 1.7 eV on Mn)", "starting_structure": "a calculated one from the Alexandria database"}, "values": {"anisotropy_constant_MJ_per_m3": 1.21, "anisotropy_energy_meV_per_magnetic_atom": 0.34, "easy_axis": "[1 0 0.88]", "direction_is_clear_of_the_known_error": null, "anisotropy_field_T": 3.4, "magnetic_hardness_parameter": 1.37, "bound_on_the_energy_product_kJ_per_m3": 161, "spin_magnetisation_T": 0.9, "orbital_moments_μB": {"spins along [1 0 0.88]": {"Mn1": -0.019, "Mn2": -0.013, "O2": 0.003, "O3": 0.003}, "spins along b": {"Mn1": -0.002, "Mn2": -0.012, "O2": 0.002, "O3": 0.002}}}, "ground_state": {"method": "r²SCAN+U", "program": "dft", "energy_above_hull_meV_per_atom": 28, "magnetic_order": "ferromagnetic", "kind_of_order_is_decided_in_this_method": false}, "notes_on_the_results": {"notes": ["These values may be far off, even in sign, since it is an insulator whose Mn has 4 of one spin's d orbitals, and none of the other's, over 80% full.", "Spin–orbit coupling is added to the collinear state by second variation. In r²SCAN the spin moments within atomic spheres are Mn1 3.29, Mn2 2.56, O3 0.10 μB. This calculation leaves out the U, so its moments and gap differ from the ground state's. Without spin–orbit coupling, and on a rough k-mesh, the gap is about 1.0 eV.", "The easiest direction comes out as [1 0 0.88]. Spins along b cost 0.341 meV per magnetic atom more, and along [−0.02 0 1], the hardest, 0.344. The barrier between the first two is K = 1.21 MJ/m³. In our tests on insulators semilocal functionals have missed by as much as this K, so which direction is easiest is in some doubt.", "In meV per magnetic atom, the energy along b less that along [1 0 0.88] is made of +0.396 from spin–orbit coupling in second variation and −0.055 from the dipolar fields between the atoms (without a sample's shape). Half the change in each element's spin–orbit energy is Sr −0.001, Mn +0.405, O −0.007. That splits what two elements cause together equally between them, and would add up to the first part if second order were exact.", "Orbital moments are means over a site's atoms, projected on orthogonalised (Löwdin) atomic orbitals, in second variation, and positive where parallel to the atom's spin.", "The dipolar part is summed over the spin density of the run without spin–orbit coupling. It leaves out each atom's field on itself, taking an atom to be all the points that lie nearest to it. With touching spheres as the atoms, it would be −0.040 meV per magnetic atom, in place of −0.055.", "In its projected form, r²SCAN sees the spin density only along the direction that is being tested, so a tilt of the spins away from that direction has no exchange field. Symmetry lets the spins cant when they lie along some of these directions. The projected form leaves out the energy of that canting, which can exceed the whole anisotropy, and reverse its sign. Second variation in the multicollinear form, which includes canting but can also give an ion a false anisotropy, above all one of spin ½, would make the whole energy along b less that along [1 0 0.88] +0.379 meV per magnetic atom, in place of +0.341.", "The finest k-mesh has 384 points, with a smearing of 0.05 eV. The directions are compared by their free energies at that smearing. The PAW data and the cutoff, of 594 eV, are the defaults of the DFT code.", "The remaining notes are on the crystal's structure and ground state.", "The magnetic order is undecided, since the lowest states are too close to rank with confidence.", "The gap depends on the order: in r²SCAN+U and on the same k-points, another state, with opposed spins and no net moment, has a gap that is 0.09 eV wider."]}, "run_times": {"this_property": ["r²SCAN single point (13 atoms, 48 k-points, spin-polarised): 20 s on 4 vCPUs (Intel Xeon).", "NumPy and SciPy, dipolar sum over the spin density: 12 s on 4 vCPUs (Intel Xeon).", "r²SCAN single point with force-theorem magnetic anisotropy, continued from the converged state, 2 runs (13 atoms, 48 k-points, 384-point k-mesh for the non-self-consistent bands, spin-polarised): 3.6 to 5.2 min each on 4 vCPUs (Intel Xeon).", "Together these used 37 vCPU-minutes."]}}